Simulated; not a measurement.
{"formula": "Co2Ni2Rh", "space_group": "C2/m", "property": "magnetic moments under pressure", "method": {"name": "r²SCAN, from cells of slightly less and more volume with the shape and atoms relaxed, at 0 K", "program": "dft", "known_error": "In our tests of r²SCAN on three strongly magnetic metals, the net moment's fall with pressure was within 12% of the measured one in two of them, but three times too small in YFe₂, and in 29 crystals whose d ln m/d ln V was 1 or more, another meta-GGA found no magnetic order in half, and typically differed by a factor of two in the rest."}, "notes": ["The remaining notes are on the crystal's structure and ground state.", "r²SCAN puts the magnetic metals Cr, Fe and Co too low in energy beside many of their compounds, so one that has been made can seem unstable, most of all where that element is among its competing phases.", "r²SCAN can give a metal moments that are too large, or that the real one lacks, and can choose the wrong order."], "caution": "The crystal's structure or ground state is in some doubt; see the notes after the results.", "structure": {"cell": {"a": 7.959, "b": 3.607, "c": 5.615, "beta": 134.92}, "sites": [["Co", "4i", 0.4021, 0, 0.2077], ["Ni", "4i", 0.197, 0, 0.6005], ["Rh", "2a", 0, 0, 0]], "relaxed_in": "r²SCAN", "starting_structure": "a calculated one from the Alexandria database"}, "values": {"log_moment_slope_with_log_volume": 0.52, "hydrostatic_bulk_modulus_GPa": 225}, "ground_state": {"method": "r²SCAN", "program": "dft", "energy_above_hull_meV_per_atom": 28, "magnetic_order": "ferromagnetic"}, "notes_on_the_results": {"notes": ["With 2% less and more volume (steps of 0.02 in ln V), and the shape and atoms relaxed, in the same magnetic order, the pressure changes by +4.72 and −4.28 GPa, which is a bulk modulus of 225 GPa. Each 1% of volume changes a by 0.33%, b by 0.34% and c by 0.33%, and the angles too.", "The integral of the spin density's size, which is 1.46 μB per atom, changes by −1.05% when squeezed and by +1.02% when stretched, so d ln m/d ln V is 0.52. The net moment changes by −0.056 and +0.054 μB per formula unit.", "The remaining notes are on the crystal's structure and ground state.", "The ground state leaves out spin–orbit coupling, which is strong on Rh, and can change or remove the moments, and with them the order and any gap."]}, "run_times": {"this_property": ["r²SCAN relaxation in a fixed cell, 9 runs (5 atoms, 1,792 k-points, spin-polarised): from 15 s (2 steps) to 1.7 min (4 steps) on 16 vCPUs, summing to 5.7 min."]}}